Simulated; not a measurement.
{"formula": "C10H8N4", "space_group": "P-1", "property": "effective masses", "method": {"name": "r²SCAN+rVV10 without spin–orbit coupling or phonons, as the bare bands' conductivity masses, averaged over each edge's carriers at 300 K", "program": "The DFT code and BoltzTraP2 26.3.1"}, "notes": ["A carrier's mass is the harmonic mean over directions.", "The distance to the next band is the least at one k-point, among the states within 0.1 eV of the edge.", "Values are capped at 50 mₑ. A heavier mass is only rough, and the interpolation's noise can make it far too light.", "Coordinates of k are in the reciprocal axes of the conventional cell."], "caution": "Some of these results are doubtful; see the notes after them.", "structure": {"cell": {"a": 3.652, "b": 5.743, "c": 10.215, "alpha": 89.51, "beta": 96.39, "gamma": 97.5}, "sites": [["C", "2i", 0.0164, 0.3602, 0.1998], ["C", "2i", 0.039, 0.6052, 0.6697], ["C", "2i", 0.0789, 0.8646, 0.8534], ["C", "2i", 0.2419, 0.0427, 0.7767], ["C", "2i", 0.2947, 0.9881, 0.649], ["H", "2i", 0.0425, 0.5652, 0.3778], ["H", "2i", 0.1328, 0.5022, 0.1401], ["H", "2i", 0.3289, 0.2168, 0.8176], ["H", "2i", 0.4246, 0.1208, 0.5862], ["N", "2i", -0.0101, 0.1044, 0.015], ["N", "2i", 0.1926, 0.7745, 0.5949]], "relaxed_in": "r²SCAN+rVV10", "starting_structure": "a measured one from the Crystallography Open Database"}, "values": {"electron_mass_mₑ": 5.8, "electron_masses_by_direction_mₑ": {"along a": 2.5, "at 2° from the normal to the ac plane": 12, "at 3° from the normal to the ab plane": 29}, "electron_density_of_states_mass_mₑ": 5.5, "effective_density_of_conduction_states_at_300_K_per_cm3": 3.2e+20, "conduction_bottom_at": "zone-boundary point k = (0.5, −0.5, 0)", "distance_to_the_next_conduction_band_eV": 2.13, "hole_mass_mₑ": 6.4, "hole_masses_by_direction_mₑ": {"at 20° from [11−1]": 3.0, "at 17° from [011]": 8.3, "at 16° from the normal to the bc plane": "over 50"}, "hole_density_of_states_mass_mₑ": 12, "effective_density_of_valence_states_at_300_K_per_cm3": 9.8e+20, "valence_top_at": "zone-boundary point k = (−0.5, 0.5, 0.5)", "distance_to_the_next_valence_band_eV": 0.07}, "ground_state": {"method": "r²SCAN+rVV10", "program": "dft", "energy_above_hull_meV_per_atom": 300, "magnetic_order": "none"}, "notes_on_the_results": {"notes": ["Holes, whose edge lies at the zone-boundary point k = (−0.5, 0.5, 0.5): 2.99 mₑ at 20° from [11−1], 8.28 at 17° from [011] and 67 at 16° from the normal to the bc plane, with a harmonic mean of 6.38. Their density-of-states mass, with all bands and valleys, is 11.5 mₑ. At the edge's own wavevector, the next band lies 0.28 eV lower. Among the states within 0.1 eV of the edge, that vertical distance falls to about 0.07 eV.", "HSE06 puts the valence top at zone-boundary point k = (0, 0.5, −0.5), so the holes' masses may differ from these.", "The remaining notes are on the crystal's structure and ground state.", "Its volume ends 6% smaller than in the measured structure from which it began. The calculation leaves out thermal and zero-point expansion.", "In our tests on crystals of molecules, so narrow a gap in r²SCAN+rVV10 was typically 25 to 40% narrower than HSE06's, which may itself be too narrow."], "on_the_method": {"known_error": "We have no test on crystals of molecules or on bands as narrow as its electrons' and holes', whose masses depend strongly on the functional, and whose real carriers often hop as small polarons."}}, "run_times": {"this_property": ["r²SCAN+rVV10 single point with band energies, 6 runs (22 atoms, 48 k-points): from 8 s (bands at 127 k-points) to 11 s (bands at 299 k-points) on 16 vCPUs, summing to 56 s.", "BoltzTraP2, band interpolation and Boltzmann transport (22 atoms, 5 bands, 404 irreducible k-points): 8 s on 4 vCPUs (Intel Xeon).", "Together these used 15 vCPU-minutes."]}}